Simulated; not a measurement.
{"formula": "CdBe2Se3", "space_group": "Fdd2", "property": "second-order optical susceptibility", "method": {"name": "r²SCAN perturbation theory to third order, for the electrons at low frequency with the ions held", "program": "The DFT code, with our own scripts for the figures over directions", "known_error": "In our tests on 17 crystals with gaps over 1.5 eV in r²SCAN, a main entry was typically 15% from the one measured with infrared light and at worst 3 times it, in NaNO₂, and small entries were far rougher."}, "notes": ["The response has local fields but no excitons, and keeps r²SCAN's own gap, which is about 2.9 eV on its k-mesh, though a mesh can miss the band edges.", "d is half of χ⁽²⁾, in Voigt's notation with x, y and z along a, b and c. Symmetry, and Kleinman's at low frequency, gives the entries that aren't listed, and all change sign in the inverted crystal.", "A powder's d is Kurtz and Perry's root mean square over orientations, which ignores phase matching. The largest d is a size, without its sign.", "The remaining notes are on the crystal's structure and ground state.", "The gap in r²SCAN is typically 20 to 30% too narrow, by our tests."], "values": {"powder_d_pm_per_V": 8.93, "largest_d_with_pump_and_harmonic_polarised_alike_pm_per_V": 12.4, "light_polarised_for_that_d": "at θ = 54° from z and φ = 90° from x", "d_pm_per_V": {"d32": 10.6, "d31": -10.5, "d33": 0.53}, "refractive_indices_for_light_polarised": {"along a": 2.465, "along b": 2.449, "along c": 2.412}, "miller_ratio_pm_per_V": 0.073}, "structure": {"cell": {"a": 7.817, "b": 23.376, "c": 10.769}, "sites": [["Cd", "16b", 0.0056, 0.172, 0], ["Be", "8a", 0, 0, 0.0007], ["Be", "8a", 0, 0, 0.4989], ["Be", "16b", 0.0016, 0.1649, 0.4972], ["Se", "16b", 0.0033, 0.2635, 0.1389], ["Se", "16b", 0.0268, 0.4243, 0.6218], ["Se", "16b", 0.0283, 0.082, 0.6102]], "relaxed_in": "r²SCAN", "starting_structure": "a calculated one from the Alexandria database"}, "ground_state": {"method": "r²SCAN", "program": "dft", "energy_above_hull_meV_per_atom": 52, "magnetic_order": "none"}, "notes_on_the_results": {"notes": ["Miller's ratio is the powder's d over the cube of the mean linear susceptibility. The run bounds its own numerical error at 0.01 pm/V in an entry of d."]}, "run_times": {"this_property": ["r²SCAN DFPT Raman tensors and χ⁽²⁾ with their ground state (24 atoms, 4×4×4 k-mesh, 6×6×6 k-mesh for the density and further k-points of its own for the field's response): 11 min on 16 vCPUs (Intel Xeon)."]}}